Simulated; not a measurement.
{"series": "Sn in place of Al at the dislocations of AlP", "what_changes": "the dislocation", "about": "These values are gathered from the members' own records, and the series may have further members that aren't given here. A pair of members is compared in the methods that have both. The methods disagree on it if two put it in opposite orders, each by more than any stated margin, and it's otherwise too close to tell if one is within that margin. Signs are counted likewise. A percentage is null where the mean size is within the margin. Agreement between methods doesn't show that they're right.", "quantities": [{"quantity": "the binding energy at the best place found, with the Fermi level at mid-gap unless a note says otherwise, in eV (positive for attraction)", "methods_and_checks": ["Plane-wave PAW DFT, on periodic arrays of dislocations 1 to 4 nm apart. r²SCAN relaxed the structures, and the other methods are single points. This kind of calculation missed its small check against measurements. In Si, r²SCAN binds neutral O 44% and neutral B 90% more strongly than measured, and neutral Au 53% more weakly, though measurements average over sites. A weaker check of sites, mostly against images of nitride alloys, passed with 9 of 10: in eight cases in GaN, AlN and diamond (four from one experiment) r²SCAN puts the solute on the observed side of the core, as its size alone would, and in GaN it picks the dislocation that gathers more Al, but not the one that gathers more Mg. Binding energies in other hosts, and the charge levels, are unchecked."], "members": [{"member": "30° Shockley partial (Al core)", "note": "Its charge is +1 at the core and +1 in the perfect crystal. Its Fermi level is 55% of the way up the gap. In HSE06 the clean cell would itself take up charge at that Fermi level, so the neutral line isn't the true reference there. Its record lists other doubts.", "r²SCAN": 1.14, "HSE06": 1.11, "dielectric-dependent r²SCAN hybrid": 1.16}, {"member": "30° Shockley partial (P core)", "note": "Its charge is +1 at the core and +1 in the perfect crystal. In r²SCAN the clean cell would itself take up charge at that Fermi level, so the neutral line isn't the true reference there. Its record lists other doubts.", "r²SCAN": -0.07, "HSE06": -0.08, "dielectric-dependent r²SCAN hybrid": -0.08}], "agreement": {"margin": 0.03, "all methods": {"on_each_member's_sign": {"agree": 2, "disagree": 0}, "on_each_pair's_order": {"agree": 1, "disagree": 0}}, "HSE06 against r²SCAN": {"on_each_member's_sign": {"agree": 2, "disagree": 0}, "on_each_pair's_order": {"agree": 1, "disagree": 0}, "mean_difference": -0.02, "mean_absolute_difference_as_percent_of_the_mean_size": 3.3, "mean_absolute_difference_in_changes_between_members_as_percent_of_their_mean_size": 1.7}, "dielectric-dependent r²SCAN hybrid against r²SCAN": {"on_each_member's_sign": {"agree": 2, "disagree": 0}, "on_each_pair's_order": {"agree": 1, "disagree": 0}, "mean_difference": 0.005, "mean_absolute_difference_as_percent_of_the_mean_size": 2.5, "mean_absolute_difference_in_changes_between_members_as_percent_of_their_mean_size": 2.5}}}]}